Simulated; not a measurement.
{"formula": "AlCrO4", "space_group": "Cmmm", "property": "band gap", "method": {"name": "HSE06, without phonons or spin–orbit coupling", "program": "dft", "known_error": "In our tests on 44 magnetic insulators of 3d metals, HSE06 missed the measured gap, mostly an edge of absorption, by 0.7 eV on average, and was usually too wide."}, "notes": ["The least direct gap is taken within one spin.", "HSE06's band edges were sought on its k-mesh, at points where the ground state's bands lie at or near their edges, and where its own levels pointed to a narrower gap. So a place that symmetry doesn't fix is usually taken from those bands, and is only rough.", "HSE06 can hold up moments and open a false gap in a compound that is really a metal, as many with one d electron or a mixed valence are.", "Coordinates of k are in the reciprocal axes of the conventional cell.", "The remaining notes are on the crystal's structure and ground state.", "r²SCAN+U can choose the wrong magnetic order, or give one to a crystal that really has none."], "caution": "The crystal's structure or ground state is in some doubt; see the notes after the results.", "values": {"band_gap_eV": 0.69, "gap_type": "indirect", "valence_top_at": "Γ", "conduction_bottom_at": "near k = (0.01, 0.99, 0.22)", "least_direct_gap_eV": 0.87, "least_direct_gap_at": "Γ", "sizes_of_the_largest_moments_within_atomic_spheres_μB": {"Cr": 1.07}}, "structure": {"cell": {"a": 6.098, "b": 6.255, "c": 2.857}, "sites": [["Al", "2a", 0, 0, 0], ["Cr", "2c", 0.5, 0, 0.5], ["O", "4h", 0.2024, 0, 0.5], ["O", "4i", 0, 0.3034, 0]], "relaxed_in": "r²SCAN+U (U = 1 eV on Cr)", "starting_structure": "a calculated one from the Alexandria database"}, "ground_state": {"method": "r²SCAN+U", "program": "dft", "energy_above_hull_meV_per_atom": 105, "band_gap_eV": 0.0, "magnetic_order": "ferromagnetic"}, "notes_on_the_results": {"notes": ["Both edges belong to the majority spin.", "The structure was relaxed as a metal's, since r²SCAN+U leaves it no gap.", "The remaining notes are on the crystal's structure and ground state.", "The crystal comes out as a metal with its U, which suits insulators: a U favours moments, and an order of charges or orbitals that would open a gap can be missed."]}, "run_times": {"this_property": ["HSE06 single point with band energies, 3 runs (6 atoms, 250 k-points, spin-polarised): from 14 s to 24 s (both of those: bands at 10 k-points) on 16 vCPUs (AMD EPYC), summing to 59 s.", "PBEsol+U single point, 5 runs (6 atoms, 54 k-points, spin-polarised): 4 to 5 s each on 4 vCPUs (AMD EPYC), summing to 24 s.", "PBEsol+U search for the lowest filling of the orbitals (6 atoms, 54 k-points, spin-polarised, light settings): 12 s on 4 vCPUs (AMD EPYC).", "Together these used 18 vCPU-minutes."]}}